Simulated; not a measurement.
{"formula": "MnMo2O8", "space_group": "P-1", "property": "phonon spectrum", "method": {"name": "harmonic phonons by finite displacements in r²SCAN+U+rVV10", "program": "The DFT code for the forces and phonopy 4.13 for the interpolation, with our own scripts for the force constants and sums", "known_error": "In our tests of r²SCAN on magnetic insulators, mostly with a U, the highest optical frequency at Γ, without any longitudinal shift, was typically 1% from the measured one and at worst 35% (17 crystals), and the entropy, which lacks the spins' part, up to 22% too low (4)."}, "notes": ["The force constants are from frozen waves at 8 distinct wavevectors, on a superlattice that is at least 9 Å across.", "The LO–TO splitting is from Born charges and ε∞ found by perturbation theory with PBEsol+U, on the crystal as relaxed in PBEsol+U, with a U of 3.9 eV on Mn and 4.38 eV on Mo, so the longitudinal modes and the highest frequency are less sure than the rest.", "The optical frequencies at Γ are without the shift of the longitudinal modes.", "The sums over the modes are given whether or not the crystal survives to each temperature, and leave out anharmonicity, thermal expansion and the spins' part.", "An instability between the calculated wavevectors could be missed, as could a weak one to a uniform strain.", "The Debye temperature is that of a Debye spectrum with the same mean frequency, and can lie far from the usual one, which rests on the sound waves.", "The dispersion's lines are in the reciprocal axes of the conventional cell, and run from Γ up to the wave that doubles the primitive cell. A point with * is interpolated, which is least sure for the lowest branches, and can make a real mode imaginary. At ζ = 0 the longitudinal modes have their shift for that direction. On a superlattice under 10 Å across, a low mode with * can be off by half or more, as one was in our test of HfVGe. Here the interpolation may well make the lowest modes too soft.", "Wavevectors q are in the reciprocal axes of the conventional cell.", "The remaining notes are on the crystal's structure and ground state.", "In our tests on oxides, the gap in r²SCAN with a U missed measured ones by 0.5 eV on average, and was about as often too wide as too narrow.", "r²SCAN+U+rVV10 can choose the wrong magnetic order, or give one to a crystal that really has none."], "caution": "Some of these results are doubtful; see the notes after them.", "values": {"has_imaginary_modes": false, "highest_frequency_cm-1": 1054, "optical_frequencies_at_gamma_cm-1": [127, 163, 176, 192, 192, 216, 238, 254, 257, 290, 296, 338, 346, 358, 388, 395, 420, 447, 505, 511, 523, 548, 604, 659, 687, 739, 779, 823, 1020, 1043], "highest_longitudinal_frequency_at_gamma_cm-1": 1052, "frequencies_at_zone_boundary_cm-1": {"q = (0, 0, 1/2)": [34, 39, 60, 118, 147, 155, 185, 207, 224, 237, 246, 263, 293, 297, 346, 348, 361, 378, 397, 422, 447, 507, 509, 531, 548, 616, 659, 696, 740, 798, 827, 1044, 1053], "q = (1/2, 0, 1/2)": [66, 71, 90, 125, 172, 186, 193, 204, 236, 237, 257, 264, 272, 273, 309, 330, 373, 401, 416, 420, 462, 499, 531, 551, 569, 651, 668, 700, 783, 793, 809, 1023, 1047], "q = (0, 1/2, 0)": [68, 99, 118, 118, 157, 170, 190, 200, 212, 242, 247, 257, 274, 296, 319, 320, 362, 385, 418, 424, 474, 511, 513, 552, 569, 642, 671, 719, 753, 814, 849, 1029, 1038], "q = (1/2, 1/2, 1/2)": [82, 100, 131, 146, 156, 178, 193, 211, 216, 234, 239, 254, 269, 275, 319, 330, 348, 411, 424, 436, 454, 495, 503, 533, 570, 619, 664, 680, 783, 790, 849, 1034, 1036], "q = (1/2, 1/2, 0)": [82, 112, 129, 131, 154, 184, 192, 215, 216, 229, 244, 258, 264, 273, 315, 339, 339, 411, 420, 439, 452, 493, 512, 531, 570, 624, 669, 674, 786, 798, 842, 1028, 1038], "q = (1/2, 0, 0)": [84, 85, 96, 129, 159, 175, 201, 224, 229, 234, 254, 264, 265, 280, 305, 337, 370, 400, 414, 420, 462, 504, 528, 556, 558, 657, 669, 697, 785, 810, 813, 1028, 1038], "q = (0, 1/2, 1/2)": [102, 105, 112, 123, 140, 161, 189, 197, 218, 229, 239, 264, 282, 299, 317, 320, 369, 384, 422, 422, 474, 502, 511, 554, 575, 655, 671, 722, 726, 806, 862, 1033, 1038]}, "dispersion_cm-1": {"(ζ, 0, 0)": {"ζ = 0": [0, 0, 0, 127, 163, 178, 192, 195, 216, 240, 253, 286, 290, 296, 339, 346, 358, 388, 399, 429, 447, 505, 511, 547, 583, 659, 663, 739, 776, 809, 823, 1024, 1043], "ζ = 1/4*": [48, 58, 93, 128, 160, 178, 190, 210, 224, 231, 253, 269, 286, 288, 320, 340, 364, 394, 404, 425, 458, 504, 518, 552, 572, 659, 666, 716, 783, 810, 819, 1025, 1041], "ζ = 1/2": [84, 85, 96, 129, 159, 175, 201, 224, 229, 234, 254, 264, 265, 280, 305, 337, 370, 400, 414, 420, 462, 504, 528, 556, 558, 657, 669, 697, 785, 810, 813, 1028, 1038]}, "(0, ζ, 0)": {"ζ = 0": [0, 0, 0, 127, 163, 177, 192, 194, 216, 240, 253, 259, 290, 299, 338, 346, 378, 388, 396, 447, 451, 511, 514, 547, 604, 649, 659, 739, 746, 823, 829, 1022, 1043], "ζ = 1/4*": [44, 74, 110, 129, 132, 176, 191, 194, 220, 224, 243, 266, 284, 306, 321, 340, 363, 392, 406, 426, 470, 509, 518, 549, 586, 635, 671, 728, 754, 821, 838, 1025, 1041], "ζ = 1/2": [68, 99, 118, 118, 157, 170, 190, 200, 212, 242, 247, 257, 274, 296, 319, 320, 362, 385, 418, 424, 474, 511, 513, 552, 569, 642, 671, 719, 753, 814, 849, 1029, 1038]}, "(0, 0, ζ)": {"ζ = 0": [0, 0, 0, 127, 163, 176, 192, 194, 216, 238, 253, 258, 290, 296, 339, 346, 359, 388, 395, 420, 447, 505, 511, 530, 547, 614, 659, 694, 739, 796, 823, 1043, 1048], "ζ = 1/4*": [24, 27, 40, 123, 155, 165, 185, 209, 216, 237, 251, 261, 289, 298, 342, 347, 360, 383, 396, 421, 447, 505, 511, 530, 548, 615, 659, 695, 739, 796, 825, 1043, 1051], "ζ = 1/2": [34, 39, 60, 118, 147, 155, 185, 207, 224, 237, 246, 263, 293, 297, 346, 348, 361, 378, 397, 422, 447, 507, 509, 531, 548, 616, 659, 696, 740, 798, 827, 1044, 1053]}}, "density_of_states": {"bin_width_cm-1": 100, "percent_of_modes": [6, 16, 20, 11, 11, 11, 7, 6, 5, 0, 6]}, "mean_frequency_cm-1": 423, "mean_frequency_by_element_cm-1": {"Mn": 336, "Mo": 275, "O": 471}, "debye_temperature_of_the_mean_frequency_K": 812, "widest_gap_cm-1": 157, "branch_groups": [{"branches": 21, "range_cm-1": [0, 478], "kinetic_energy_percent": {"O": 64, "Mo": 24, "Mn": 12}}, {"branches": 10, "range_cm-1": [493, 863], "kinetic_energy_percent": {"O": 88}}, {"branches": 2, "range_cm-1": [1020, 1054], "kinetic_energy_percent": {"O": 86, "Mo": 14}}], "zero_point_energy_meV_per_atom": 78.7, "vibrational_free_energy_meV_per_atom": {"50 K": 78, "100 K": 77, "200 K": 69, "298 K": 55, "600 K": -24, "1000 K": -181}, "vibrational_entropy_J_per_K_mol_atoms": {"50 K": 1.2, "100 K": 4.2, "200 K": 11.2, "298 K": 17.4, "600 K": 31.6, "1000 K": 43.5}, "isochoric_heat_capacity_J_per_K_mol_atoms": {"50 K": 2.4, "100 K": 6.8, "200 K": 13.6, "298 K": 17.6, "600 K": 22.4, "1000 K": 23.9}, "isochoric_specific_heat_at_298_K_J_per_g_K": 0.516, "mean_on_site_force_constant_N_per_m": {"Mn": 455, "Mo": 774, "O": 273}, "rms_displacement_along_one_axis_at_298_K_Å": null, "rms_displacement_along_one_axis_at_0_K_Å": null, "rms_displacement_by_axis_at_298_K_Å": null}, "structure": {"cell": {"a": 4.739, "b": 5.024, "c": 6.63, "alpha": 65.93, "beta": 79.1, "gamma": 74.49}, "sites": [["Mn", "1a", 0, 0, 0], ["Mo", "2i", 0.2578, 0.3412, 0.1964], ["O", "2i", 0.0992, 0.3744, 0.8436], ["O", "2i", 0.1226, 0.0129, 0.2515], ["O", "2i", 0.3549, 0.3028, 0.4373], ["O", "2i", 0.3666, 0.7486, 0.9703]], "relaxed_in": "r²SCAN+U+rVV10 (U = 1.7 eV on Mn and 2.7 eV on Mo)", "starting_structure": "a calculated one from the Alexandria database"}, "ground_state": {"method": "r²SCAN+U+rVV10", "program": "dft", "energy_above_hull_meV_per_atom": 68, "magnetic_order": "antiferromagnetic", "kind_of_order_is_decided_in_this_method": false}, "notes_on_the_results": {"notes": ["No mode is imaginary at the wavevectors that were calculated. Between them the interpolation dips to 14i cm⁻¹ in a few modes, which is probably its own error.", "The zone's boundary is listed only where a wave doubles the cell. The softest mode there has 52% of its kinetic energy on Mo, 32% on O and 15% on Mn, and moves the atoms mostly along a.", "The displacements are unsettled and may be far off, and the sums at 50 to 200 K are less sure than the rest, since they rest on the longest waves, which the interpolation makes too soft.", "The forces are those of its calculated antiferromagnetic order at 0 K.", "The remaining notes are on the crystal's structure and ground state.", "The magnetic order is undecided, since the lowest states are too close to rank with confidence.", "The gap depends on the order: in r²SCAN+U+rVV10 and on the same k-points, another state, with a net moment of 3.0 μB per formula unit, has a gap that is 0.11 eV narrower."]}, "run_times": {"this_property": ["r²SCAN+U+rVV10 single point, 163 runs (spin-polarised): from 12 s (22 atoms, 96 k-points) to 1.9 min (44 atoms, 48 k-points) on 16 vCPUs, summing to 1.8 h.", "PBEsol+U single point (22 atoms, 40 k-points, spin-polarised): 34 s on 4 vCPUs (Intel Xeon).", "PBEsol+U relaxation, 3 runs (22 atoms, spin-polarised): from 7 s (45 k-points, 2 steps) to 20 s (144 k-points, 2 steps) on 16 vCPUs, summing to 43 s.", "PBEsol+U single point with band energies, 2 runs (22 atoms, 144 k-points, spin-polarised): 13 s (bands at 29 k-points) and 27 s (bands at 150 k-points) on 16 vCPUs (AMD EPYC).", "PBEsol+U DFPT permittivity and Born charges with their ground state (22 atoms, 60 k-points, further k-points of its own for the field's response, spin-polarised): 57 s on 16 vCPUs (Intel Xeon).", "phonopy, phonon spectrum and thermal properties from given force constants (11 atoms): 7 s on 4 vCPUs (AMD EPYC).", "phonopy, phonon density of states from given force constants (11 atoms): 3 s on 4 vCPUs (AMD EPYC).", "phonopy, phonon dispersion from given force constants (11 atoms): 2 s on 4 vCPUs (AMD EPYC).", "Together these used 30 vCPU-hours."]}}